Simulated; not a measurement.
{"formula": "Os2Ge3", "space_group": "Pbcn", "property": "Bader charges", "method": {"name": "r²SCAN, with Bader's analysis of the density", "program": "our DFT code", "known_error": "In our tests on over 100 crystals, our DFT code's and VASP's mean charges of an element differed by 0.01 e in the median, and by about 0.3 e at most, in perchlorates, where our DFT code's match a calculation with all the electrons."}, "notes": ["Sites are numbered by element in the order of the structure's list, and are given only where an element's atoms differ by 0.05 e or more.", "A Bader charge is not an oxidation state: in a salt it's usually smaller, and in an alloy it also counts how the atoms share the space.", "Our own script averages the atoms' charges, and gives any maximum of the density on a bond between two like atoms of a non-metal or metalloid to those atoms.", "The values leave out spin–orbit coupling.", "The remaining notes are on the crystal's structure and ground state.", "In an intermetallic compound, boride, carbide or silicide of a transition metal, the gap in r²SCAN can be too wide as well as too narrow.", "With spin–orbit coupling a gap in r²SCAN is usually too narrow, so it needn't be nearer the real one than the gap without."], "caution": "The crystal's structure or ground state is in some doubt; see the notes after the results.", "structure": {"cell": {"a": 11.534, "b": 9.259, "c": 5.772}, "sites": [["Os", "4c", 0, 0.039, 0.25], ["Os", "4c", 0, 0.5755, 0.25], ["Os", "8d", 0.2452, 0.1869, 0.2415], ["Ge", "8d", 0.0737, 0.2119, 0.9563], ["Ge", "8d", 0.1318, 0.3953, 0.4012], ["Ge", "8d", 0.1787, 0.0655, 0.5913]], "relaxed_in": "r²SCAN", "starting_structure": "a calculated one from the Materials Project"}, "values": {"mean_charges_e": {"Os": -0.54, "Ge": 0.36}, "charges_of_unlike_sites_e": {"Os1": -0.55, "Os2": -0.5, "Os3": -0.55}, "mean_basin_volumes_Å3": {"Os": 17.9, "Ge": 13.7}}, "ground_state": {"method": "r²SCAN", "program": "our DFT code", "energy_above_hull_meV_per_atom": 0, "magnetic_order": "none"}, "notes_on_the_results": {"notes": ["The remaining notes are on the crystal's structure and ground state.", "The ground state's band edges weren't searched for again with spin–orbit coupling, so its gap with that may be too wide."]}, "run_times": {"this_property": ["Our DFT code, r²SCAN single point with Bader charges (40 atoms, 60 k-points): 76 s on 16 vCPUs (Intel Xeon)."]}}